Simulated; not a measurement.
{"title": "Diffusion of Pd through NbAl₃, by Al vacancies", "series": ["Guests in NbAl₃, on the Al site", "Pd in intermetallic compounds, on a host atom's site"], "method": "Plane-wave PAW DFT in our DFT code, in a neutral periodic cell of the ideal crystal, of fixed size, at 0 K, with no zero-point energy or spin–orbit coupling. The learned potential PET-OMat-S 1.0 proposed starting structures, and gives none of the values. r²SCAN relaxed them with quicker settings: a 2×2×2 k-mesh, a smearing of 0.2 eV, coarser grids, larger cores for a host's late metals, and plane waves that fade out around 390 eV. r²SCAN's energies are single points at those structures, on a 6×6×5 mesh (interpolated from a coarser one) with that cutoff at 390 eV and a search for lower electronic and magnetic states, and are extrapolated from a smearing of 0.1 eV to none. PBEsol, RPBE and optB86b-vdW gave single points on the coarse mesh, with spin only where r²SCAN has moments and with those structures stretched to each one's own lattice, and take r²SCAN's correction for the mesh.", "search": "The potential found 22 forms and tried 86 paths between them. r²SCAN then made 21 relaxations, screened the saddles that could matter by single points, and made 17 climbing-image elastic bands, from bent starts. No saddle's vibrations were calculated. The search allows one vacancy, within 5.2 Å of the guest, and at most one host atom on a wrong site, so it leaves out clusters of vacancies. This is diffusion through the perfect lattice, while in a real film grain boundaries are often much faster.", "definitions": "The migration barrier is the highest saddle of the lowest path found on which the guest can travel without end, over the defect's lowest form. The pair has to travel as a whole, so the vacancy must also get round the guest, or leave it and come back. A binding energy is positive where the two attract. The activation energies are the highest saddle over the lone guest on its site, with and without the cost of making the vacancy, and hold at low temperature while few guests are paired. But where a vacancy costs less than the binding energy, most guests on these sites are paired in equilibrium, so the one with equilibrium vacancies counts from the pair, and equals the migration barrier. Clusters aren't allowed for. A guest that prefers another sort of site has to pay that difference too. A removed host atom goes to a reservoir at either of two limits. Each is where the host meets that pure element (body-centred cubic Nb; face-centred cubic Al) or, if that comes first, where the other element's vacancies cost nothing. Each method has its own limits, which are named as in r²SCAN. These are outer bounds, which ignore antisites, the host's other compounds and any that the guest would form. A relaxation volume is by how much the defect would swell the crystal at a fixed shape (which the bulk modulus also assumes), and directions are on the conventional cell's three axes.", "known_errors": "Against measurements, the main method's activation energies with equilibrium vacancies, taken at a pure element's chemical potential or midway between the two and not at these records' narrower limits, were 51% off on average (2.25 eV, and at worst 101% too high, for Mo in MoSi₂) for 10 cases in TiC, ZrC, NbC, NiAl, MoSi₂, TiSi₂, CoSi₂ and TiN, and 9 were too high. That misses our mark for the values. The other functionals erred alike. The cell's size and the search's limits explain a part. The rest, which wasn't tested, is probably that real samples are off stoichiometry, and diffuse by clusters of defects or along boundaries. So diffusion in a real film may be many decades faster. The barrier wasn't checked apart from the other terms. In tests, a final mesh 1.6 times as dense moved 9 barriers by 0.01 eV on average (0.4% of their size, and 0.03 eV at most), and 21 vacancies' formation energies by 0.03 eV on average (1.4% of their size, and 0.13 eV at most). Cells of twice the size moved 14 barriers by 0.09 eV on average (3.0% of their size, and 0.39 eV at most), and 12 vacancies' formation energies by 0.07 eV on average (2.3% of their size, and 0.29 eV at most). VASP in our DFT code's place moved 7 barriers by 0.01 eV on average (0.3% of their size, and 0.02 eV at most), and 4 vacancies' formation energies by 0.01 eV on average (0.3% of their size, and 0.02 eV at most). The search can miss a lower path or form. Of 53 routes that a test searched again, twice as hard and with other potentials, 4 ended with a saddle or a resting form over 0.1 eV lower, and 2 with one that much higher, by up to 23% of the barrier. Binding energies are less sure in proportion. The denser mesh moved 7 of them by 0.03 eV on average (9% of their size, and 0.06 eV at most), and the larger cells moved 10 by 0.04 eV (10%, and 0.14 eV at most).", "host": {"name": "NbAl₃", "structure": "TiAl₃ type", "space_group": "I4/mmm (139)", "r²SCAN lattice constants, Å": [3.835, 3.835, 8.579], "r²SCAN bulk modulus, GPa": 136, "supercell": "108 sites, at least 11.5 Å from their images", "formation energy, eV per atom": {"r²SCAN": -0.48, "PBEsol": -0.42, "RPBE": -0.42, "optB86b-vdW": -0.42}, "r²SCAN mean Bader charges, e": {"Nb": -0.58, "Al": 0.19}, "r²SCAN chemical potentials, in eV from the pure elements'": {"Nb-rich": {"Nb": 0.0, "Al": -0.64}, "Al-rich": {"Nb": -1.93, "Al": 0.0}}}, "values": {"migration barrier, eV": {"r²SCAN": 1.96, "PBEsol": 1.97, "RPBE": 1.81, "optB86b-vdW": 1.87}, "vacancy's formation energy, eV": {"against pure Al": {"r²SCAN": 2.42, "PBEsol": 2.29, "RPBE": 2.06, "optB86b-vdW": 2.18}, "Nb-rich": {"r²SCAN": 1.78, "PBEsol": 1.73, "RPBE": 1.5, "optB86b-vdW": 1.62}, "Al-rich": {"r²SCAN": 2.42, "PBEsol": 2.29, "RPBE": 2.06, "optB86b-vdW": 2.18}}, "activation energy with equilibrium vacancies, eV": {"Nb-rich": {"r²SCAN": 3.96, "PBEsol": 3.92, "RPBE": 3.53, "optB86b-vdW": 3.72}, "Al-rich": {"r²SCAN": 4.6, "PBEsol": 4.49, "RPBE": 4.09, "optB86b-vdW": 4.28}}, "binding energy of the lowest pair, eV": {"r²SCAN": -0.22, "PBEsol": -0.23, "RPBE": -0.22, "optB86b-vdW": -0.23}, "activation energy at a fixed concentration of vacancies, eV": {"r²SCAN": 2.18, "PBEsol": 2.2, "RPBE": 2.03, "optB86b-vdW": 2.1}, "the path's highest hop that moves the guest": {"in which": "the guest moves 2.93 Å", "its top over the lowest pair, eV": {"r²SCAN": 1.96, "PBEsol": 1.98, "RPBE": 1.81, "optB86b-vdW": 1.87}}, "directions": "That barrier is for travel within the (0 0 1) plane or any equivalent. A vacancy that goes further than 5.2 Å from the guest wasn't tried, and might open more directions at that barrier.", "migration barrier in all three dimensions (an upper bound), eV": {"r²SCAN": 2.02, "PBEsol": 2.05, "RPBE": 1.89, "optB86b-vdW": 1.9}, "agreement": "r²SCAN, PBEsol, RPBE and optB86b-vdW put the migration barrier from 1.81 to 1.97 eV, a spread of 8% of r²SCAN's value."}, "rates": {"about": "Each is log₁₀ of a rate in s⁻¹, as ν exp(−E/kT) with that functional's energy. ν is 3 THz, the frequency in a sine-shaped well of the limiting hop's r²SCAN height, length and mass. That leaves out the entropy and the number of equivalent hops, which can add two or more decades, and an error of 0.1 eV is 0.75 decades at 400 °C.", "one pair's passages over the highest saddle": {"100 °C": {"r²SCAN": -14.0, "PBEsol": -14.1, "RPBE": -12.0, "optB86b-vdW": -12.8}, "400 °C": {"r²SCAN": -2.2, "PBEsol": -2.3, "RPBE": -1.1, "optB86b-vdW": -1.6}, "800 °C": {"r²SCAN": 3.3, "PBEsol": 3.2, "RPBE": 4.0, "optB86b-vdW": 3.7}}}, "the lowest form, in r²SCAN": {"form": "The guest is on a site of Al, 0.01 Å from its centre. Empty site: Al (4.8 Å from the guest).", "guest's nearest atoms' distances, Å": {"Al": [2.64, 2.64, 2.65, 2.67, 2.73, 2.74, 2.76, 2.76], "Nb": [2.94, 2.95, 2.95, 2.96]}, "guest's Bader charge, e": -2.08, "guest's Bader volume, Å³": 22.9, "guest's moment, μB": 0.0, "relaxation volume, Å³": -1.0, "atoms around the guest (x y z from it, Å)": "Al -1.87 1.86 0.01; Al 1.87 1.86 0.01; Al 1.87 -1.88 0.01; Al -1.88 -1.89 0.05; Al 0.00 -1.86 -1.99; Al 0.00 1.85 -2.03; Al 1.85 -0.01 2.04; Al -1.86 -0.03 2.05; Nb 0.02 -1.96 2.20; Nb -1.98 0.00 -2.18; Nb 1.98 -0.01 -2.19; Nb -0.01 1.97 2.20"}, "the highest saddle, in r²SCAN": {"on a hop in which": "the guest moves 2.93 Å", "guest's nearest atoms' distances, Å": {"Al": [2.39, 2.39, 2.75], "Nb": [2.71, 2.71, 3.04]}, "guest's moment, μB": 0.09, "relaxation volume, Å³": 1.9, "atoms around the guest (x y z from it, Å)": "Al -0.88 2.08 -0.77; Al -0.88 -2.09 -0.77; Nb 1.10 2.03 1.42; Nb 1.10 -2.03 1.42; Al -2.66 0.00 -0.71; Nb -0.87 0.00 -2.91; Al 2.87 0.00 1.31; Al 2.92 -1.87 -0.74"}, "path": {"about": "Energies here are r²SCAN's with the quicker settings, over form A, which is the lowest with the final ones. These hops can be repeated without end, and each round advances the guest by 2.71 Å along [1 -1 0] on average.", "forms": {"A": {"energy, eV": 0.0, "form": "The guest is on a site of Al, 0.01 Å from its centre. Empty site: Al (4.8 Å from the guest)."}, "B": {"energy, eV": 0.45, "form": "The guest is on a site of Al, 0.06 Å from its centre. Empty site: Al (3.8 Å from the guest)."}, "C": {"energy, eV": 0.6, "form": "The guest is on a site of Al, 0.04 Å from its centre. Empty site: Al (2.7 Å from the guest)."}, "D": {"energy, eV": 0.18, "form": "The guest is on a site of Al, 0.05 Å from its centre. Empty site: Al (2.9 Å from the guest)."}, "E": {"energy, eV": 1.21, "form": "The guest is on a site of Al, 0.11 Å from its centre. Empty site: Al (2.9 Å from the guest)."}}, "hops": [{"from": "A", "to": "B", "in which": "an atom of Al moves 2.73 Å", "top, eV": 1.31}, {"from": "B", "to": "C", "in which": "an atom of Al moves 2.55 Å", "top, eV": 1.2}, {"from": "C", "to": "D", "in which": "an atom of Al moves 2.47 Å", "top, eV": 1.1}, {"from": "D", "to": "E", "in which": "the guest moves 2.93 Å", "top, eV": 1.89}, {"from": "E", "to": "E", "in which": "an atom of Al moves 2.34 Å", "top, eV": 1.6}, {"from": "E", "to": "D", "in which": "the guest moves 2.93 Å", "top, eV": 1.89}, {"from": "D", "to": "C", "in which": "an atom of Al moves 2.47 Å", "top, eV": 1.1}, {"from": "C", "to": "B", "in which": "an atom of Al moves 2.55 Å", "top, eV": 1.2}, {"from": "B", "to": "A", "in which": "an atom of Al moves 2.73 Å", "top, eV": 1.31}]}, "run_times": ["r²SCAN relaxation of the perfect supercell, in our DFT code (108 atoms): 38 s on 16 vCPUs (AMD EPYC).", "r²SCAN single points at the full cutoff, on the fine mesh with a search for lower electronic states, and on the coarse mesh, in our DFT code, 8 runs (107 to 108 atoms): 24 to 48 s each on one H100.", "single points in PBEsol, RPBE, optB86b-vdW, in our DFT code, 4 runs (107 to 108 atoms): 9 to 32 s each on one H100.", "relaxations of a reference crystal or molecule in each functional, in our DFT code, 8 runs (1 to 4 atoms): 5 to 50 s each on 8 vCPUs (AMD EPYC, Intel Xeon).", "a search for forms and paths with the learned potential PET-OMat-S 1.0, which only proposes structures (107 atoms): 894 s on 8 vCPUs (AMD EPYC).", "a stretch of the search for the lowest path, which is many r²SCAN relaxations and elastic bands, in our DFT code (107 atoms): 254 s on one H100.", "a search for single sites' forms with the learned potential PET-OMat-S 1.0, which only proposes structures, 2 runs (107 to 108 atoms): 90 to 276 s each on 4 vCPUs (AMD EPYC).", "r²SCAN relaxations of one site, in our DFT code, 2 runs (107 to 108 atoms): 128 to 320 s each on 8 vCPUs (AMD EPYC, Intel Xeon 6975P-C)."]}